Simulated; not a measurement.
{"formula": "Mn3Cr3Nb2O16", "space_group": "P1", "property": "orbital make-up of the electronic states", "method": {"name": "r²SCAN+U (U = 1.7 eV on Mn and 1 eV on Cr), with Löwdin's projections of the states", "program": "our DFT code", "known_error": "In our tests on eleven compounds of Cr to Ni, VASP's U, which acts on other orbitals than our DFT code's, gave the d states 1 to 9 points more of the valence edge, in one made the lowest empty state another band's, and moved the d states' centre up by up to 0.4 eV and the anion's p down by up to 0.6 in the five where those were compared, while another choice of orbitals often changes a share by 10 to 60% of itself."}, "notes": ["Our DFT code projects the states on free atoms' orbitals, made orthogonal by Löwdin's method, and our own script averages over energy, so counts and shares are approximate.", "A shell's centre is the mean energy of the middle 80% of its filled states, over all its element's atoms, and its marks are the means around their 10% and 90% points. Its count includes its share of the bonds, so a formally empty shell has one too.", "What a shell has below the lowest energy that is counted, as in the 2s bands of N, O and F, is left out, so its count can be short.", "Energies are from the valence-band top, and states are counted down to −12 eV. A shell may have gaps between its marks, so its centre is a mean and needn't be a level. Weight in a distant band can pull a mark far out, and the centre too.", "The U lowers the filled states of the shell that it acts on and raises the empty ones, so these figures depend on its size.", "The shares of the highest filled and the lowest empty state are means over any states that are degenerate with them. Those within 0.3 eV can differ, since a flatter band nearby can outweigh that state.", "The rest of the states lies in shells that aren't named, such as most elements' outer s, or in no orbital, as between the atoms. Most metals' empty p shells aren't projected on, so their neighbours' counts and shares take in part of that weight.", "The remaining notes are on the crystal's structure and ground state.", "In our tests on oxides, the gap in r²SCAN with a U missed measured ones by 0.5 eV on average, and was about as often too wide as too narrow.", "r²SCAN+U can choose the wrong magnetic order, or give one to a crystal that really has none."], "caution": "The crystal's structure or ground state is in some doubt; see the notes after the results.", "values": {"filled_shells": {"Mn 3d": {"electrons_per_atom": 4.8, "centre_eV": -4.59, "lower_mark_eV": -6.5, "upper_mark_eV": -2.0}, "Cr 3d": {"electrons_per_atom": 4.0, "centre_eV": -2.66, "lower_mark_eV": -5.7, "upper_mark_eV": -0.3}, "Nb 4d": {"electrons_per_atom": 2.5, "centre_eV": -4.8, "lower_mark_eV": -6.2, "upper_mark_eV": -2.2}, "O 2p": {"electrons_per_atom": 4.9, "centre_eV": -3.58, "lower_mark_eV": -5.9, "upper_mark_eV": -1.5}}, "shares_within_0.3_eV_of_the_valence_band_top_percent": {"Cr 3d": 53, "O 2p": 40, "Mn 3d": 2, "Nb 4d": 1, "the rest": 3}, "shares_within_0.3_eV_of_the_conduction_band_bottom_percent": {"Cr 3d": 56, "O 2p": 36, "Mn 3d": 2, "Nb 4d": 1, "the rest": 4}, "shares_of_the_highest_filled_state_percent": {"Cr 3d": 50, "O 2p": 44, "Mn 3d": 2, "Nb 4d": 1, "the rest": 3}, "shares_of_the_lowest_empty_state_percent": {"Cr 3d": 59, "O 2p": 32, "Mn 3d": 2, "Nb 4d": 1, "the rest": 6}, "other_spins_edge_below_the_valence_band_top_eV": 1.33, "other_spins_edge_above_the_conduction_band_bottom_eV": 1.52, "top_and_bottom_have_opposite_spins": false}, "structure": {"cell": {"a": 5.791, "b": 5.774, "c": 9.173, "alpha": 89.83, "beta": 90.99, "gamma": 119.5}, "sites": [["Mn", "1a", 0, 0, 0], ["Mn", "1a", 0.0011, 0.4933, 0.9998], ["Mn", "1a", 0.1837, 0.8312, 0.4951], ["Cr", "1a", 0.4953, 0.4942, 0.9982], ["Cr", "1a", 0.676, 0.3255, 0.4956], ["Cr", "1a", 0.6833, 0.8435, 0.5092], ["Nb", "1a", 0.182, 0.3342, 0.2823], ["Nb", "1a", 0.4927, 0.9958, 0.7838], ["O", "1a", 0.0112, 0.4986, 0.3837], ["O", "1a", 0.1524, 0.3219, 0.8935], ["O", "1a", 0.1624, 0.8272, 0.8857], ["O", "1a", 0.303, 0.6197, 0.119], ["O", "1a", 0.304, 0.1741, 0.1194], ["O", "1a", 0.3566, 0.1348, 0.6156], ["O", "1a", 0.3592, 0.7032, 0.6197], ["O", "1a", 0.5039, 0.9817, 0.3926], ["O", "1a", 0.5085, 0.5012, 0.382], ["O", "1a", 0.6691, 0.3292, 0.8821], ["O", "1a", 0.6679, 0.8335, 0.8842], ["O", "1a", 0.7968, 0.1345, 0.6252], ["O", "1a", 0.8492, 0.6714, 0.5889], ["O", "1a", 0.8427, 0.6673, 0.0962], ["O", "1a", 0.8725, 0.183, 0.1153], ["O", "1a", 1.0132, 0.0032, 0.3867]], "relaxed_in": "r²SCAN+U (U = 1.7 eV on Mn and 1 eV on Cr)", "starting_structure": "a calculated one from the Materials Project"}, "ground_state": {"method": "r²SCAN+U", "program": "our DFT code", "energy_above_hull_meV_per_atom": 82, "magnetic_order": "ferromagnetic"}, "notes_on_the_results": {"notes": ["The remaining notes are on the crystal's structure and ground state.", "The electrons with a U may settle in several states, and this is the lowest that a search found in this cell."]}, "run_times": {"this_property": ["Our DFT code, r²SCAN+U single point with density of states (24 atoms, 144 k-points, 726-point k-mesh for the density of states, spin-polarised): 8.1 min on 16 vCPUs (AMD EPYC)."]}}